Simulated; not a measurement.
{"series": "Ions by the loss of OH from SnCl₄₋ₙ(OH)ₙ, in the gas", "what_changes": "the number of Cl ligands that OH replaces, n", "about": "These values are gathered from the members' own records, and the series may have further members that aren't given here. A pair of members is compared in the methods that have both. The methods disagree on it if two put it in opposite orders, each by more than any stated margin, and it's otherwise too close to tell if one is within that margin. Signs are counted likewise. A percentage is null where the mean size is within the margin. Agreement between methods doesn't show that they're right.", "quantities": [{"quantity": "the threshold at 0 K of dissociative attachment, with the electron on what is lost, in eV", "methods_and_checks": ["A threshold is the least energy that an electron has to bring for the parts at rest, with no barrier or resonance calculated, and a negative one means that the step gives out energy. Single points in PySCF, in a triple-zeta basis with diffuse functions (quadruple zeta for CCSD(T)), on ωB97X-D3(BJ) structures, with a shared spin–orbit shift and, unless the value is vertical, zero-point energy. A member may never have been made. Each ion has the lowest form that any start reached. Other isomers weren't searched for, and may lie lower. Thresholds of attachment aren't checked against measurements."], "members": [{"member": "e⁻ + SnCl3(OH) → SnCl3 + OH⁻", "ωB97M-V": 1.89, "PBE0-D3(BJ)": 1.86, "r²SCAN-D4": 1.82, "B2GP-PLYP-D3(BJ)": 1.83, "CCSD(T)": 1.94}, {"member": "e⁻ + SnCl2(OH)2 → SnCl2(OH) + OH⁻", "ωB97M-V": 1.93, "PBE0-D3(BJ)": 1.91, "r²SCAN-D4": 1.86, "B2GP-PLYP-D3(BJ)": 1.88, "CCSD(T)": 2.0}, {"member": "e⁻ + SnCl(OH)3 → SnCl(OH)2 + OH⁻", "ωB97M-V": 1.98, "PBE0-D3(BJ)": 1.94, "r²SCAN-D4": 1.88, "B2GP-PLYP-D3(BJ)": 1.93, "CCSD(T)": 2.04}, {"member": "e⁻ + Sn(OH)4 → Sn(OH)3 + OH⁻", "ωB97M-V": 2.04, "PBE0-D3(BJ)": 2.02, "r²SCAN-D4": 1.95, "B2GP-PLYP-D3(BJ)": 2.0, "CCSD(T)": 2.11}], "agreement": {"margin": 0.05, "all methods": {"on_each_member's_sign": {"agree": 4, "disagree": 0}, "on_each_pair's_order": {"agree": 4, "disagree": 0, "too_close_to_tell": 2}}, "PBE0-D3(BJ) against ωB97M-V": {"on_each_member's_sign": {"agree": 4, "disagree": 0}, "on_each_pair's_order": {"agree": 4, "disagree": 0, "too_close_to_tell": 2}, "mean_difference": -0.0275, "mean_absolute_difference_as_percent_of_the_mean_size": 1.4, "mean_absolute_difference_in_changes_between_members_as_percent_of_their_mean_size": 14.0}, "r²SCAN-D4 against ωB97M-V": {"on_each_member's_sign": {"agree": 4, "disagree": 0}, "on_each_pair's_order": {"agree": 4, "disagree": 0, "too_close_to_tell": 2}, "mean_difference": -0.0825, "mean_absolute_difference_as_percent_of_the_mean_size": 4.2, "mean_absolute_difference_in_changes_between_members_as_percent_of_their_mean_size": 22.0}, "B2GP-PLYP-D3(BJ) against ωB97M-V": {"on_each_member's_sign": {"agree": 4, "disagree": 0}, "on_each_pair's_order": {"agree": 4, "disagree": 0, "too_close_to_tell": 2}, "mean_difference": -0.05, "mean_absolute_difference_as_percent_of_the_mean_size": 2.6, "mean_absolute_difference_in_changes_between_members_as_percent_of_their_mean_size": 12.0}, "CCSD(T) against ωB97M-V": {"on_each_member's_sign": {"agree": 4, "disagree": 0}, "on_each_pair's_order": {"agree": 4, "disagree": 0, "too_close_to_tell": 2}, "mean_difference": 0.0625, "mean_absolute_difference_as_percent_of_the_mean_size": 3.2, "mean_absolute_difference_in_changes_between_members_as_percent_of_their_mean_size": 14.0}}}, {"quantity": "the threshold at 0 K of dissociative ionisation, in eV", "methods_and_checks": ["A threshold is the least energy that an electron has to bring for the parts at rest, with no barrier or resonance calculated, and a negative one means that the step gives out energy. Single points in PySCF, in a triple-zeta basis with diffuse functions (quadruple zeta for CCSD(T)), on ωB97X-D3(BJ) structures, with a shared spin–orbit shift and, unless the value is vertical, zero-point energy. A member may never have been made. Each ion has the lowest form that any start reached. Other isomers weren't searched for, and may lie lower. The check that follows covers only the members that are marked as within it. On 16 measured thresholds of dissociative ionisation (of halomethanes, three hydrides and three carbonyls), ωB97M-V is off by a mean of 0.25 eV (2.1%), which passes the limit of 3% that was set beforehand, as do its trends."], "members": [{"member": "e⁻ + SnCl3(OH) → SnCl3⁺ + OH + 2 e⁻", "ωB97M-V": 12.27, "PBE0-D3(BJ)": 12.13, "r²SCAN-D4": 12.21, "B2GP-PLYP-D3(BJ)": 12.25, "CCSD(T)": 12.36}, {"member": "e⁻ + SnCl2(OH)2 → SnCl2(OH)⁺ + OH + 2 e⁻", "ωB97M-V": 12.13, "PBE0-D3(BJ)": 12.0, "r²SCAN-D4": 12.06, "B2GP-PLYP-D3(BJ)": 12.1, "CCSD(T)": 12.23}, {"member": "e⁻ + SnCl(OH)3 → SnCl(OH)2⁺ + OH + 2 e⁻", "ωB97M-V": 11.97, "PBE0-D3(BJ)": 11.83, "r²SCAN-D4": 11.89, "B2GP-PLYP-D3(BJ)": 11.94, "CCSD(T)": 12.07}, {"member": "e⁻ + Sn(OH)4 → Sn(OH)3⁺ + OH + 2 e⁻", "ωB97M-V": 11.81, "PBE0-D3(BJ)": 11.66, "r²SCAN-D4": 11.71, "B2GP-PLYP-D3(BJ)": 11.78, "CCSD(T)": 11.91}], "agreement": {"margin": 0.05, "all methods": {"on_each_member's_sign": {"agree": 4, "disagree": 0}, "on_each_pair's_order": {"agree": 6, "disagree": 0}}, "PBE0-D3(BJ) against ωB97M-V": {"on_each_member's_sign": {"agree": 4, "disagree": 0}, "on_each_pair's_order": {"agree": 6, "disagree": 0}, "mean_difference": -0.14, "mean_absolute_difference_as_percent_of_the_mean_size": 1.2, "mean_absolute_difference_in_changes_between_members_as_percent_of_their_mean_size": 3.9}, "r²SCAN-D4 against ωB97M-V": {"on_each_member's_sign": {"agree": 4, "disagree": 0}, "on_each_pair's_order": {"agree": 6, "disagree": 0}, "mean_difference": -0.0775, "mean_absolute_difference_as_percent_of_the_mean_size": 0.6, "mean_absolute_difference_in_changes_between_members_as_percent_of_their_mean_size": 8.4}, "B2GP-PLYP-D3(BJ) against ωB97M-V": {"on_each_member's_sign": {"agree": 4, "disagree": 0}, "on_each_pair's_order": {"agree": 6, "disagree": 0}, "mean_difference": -0.0275, "mean_absolute_difference_as_percent_of_the_mean_size": 0.2, "mean_absolute_difference_in_changes_between_members_as_percent_of_their_mean_size": 1.9}, "CCSD(T) against ωB97M-V": {"on_each_member's_sign": {"agree": 4, "disagree": 0}, "on_each_pair's_order": {"agree": 6, "disagree": 0}, "mean_difference": 0.0975, "mean_absolute_difference_as_percent_of_the_mean_size": 0.8, "mean_absolute_difference_in_changes_between_members_as_percent_of_their_mean_size": 1.9}}}, {"quantity": "the threshold at 0 K of dissociative attachment, with the electron on what remains, in eV", "methods_and_checks": ["A threshold is the least energy that an electron has to bring for the parts at rest, with no barrier or resonance calculated, and a negative one means that the step gives out energy. Single points in PySCF, in a triple-zeta basis with diffuse functions (quadruple zeta for CCSD(T)), on ωB97X-D3(BJ) structures, with a shared spin–orbit shift and, unless the value is vertical, zero-point energy. A member may never have been made. Each ion has the lowest form that any start reached. Other isomers weren't searched for, and may lie lower. Thresholds of attachment aren't checked against measurements."], "members": [{"member": "e⁻ + SnCl3(OH) → SnCl3⁻ + OH", "ωB97M-V": -0.49, "PBE0-D3(BJ)": -0.55, "r²SCAN-D4": -0.54, "B2GP-PLYP-D3(BJ)": -0.56, "CCSD(T)": -0.41}, {"member": "e⁻ + SnCl2(OH)2 → SnCl2(OH)⁻ + OH", "ωB97M-V": -0.18, "PBE0-D3(BJ)": -0.21, "r²SCAN-D4": -0.2, "B2GP-PLYP-D3(BJ)": -0.23, "CCSD(T)": -0.09}, {"member": "e⁻ + SnCl(OH)3 → SnCl(OH)2⁻ + OH", "ωB97M-V": 0.22, "PBE0-D3(BJ)": 0.21, "r²SCAN-D4": 0.21, "B2GP-PLYP-D3(BJ)": 0.19, "CCSD(T)": 0.32}, {"member": "e⁻ + Sn(OH)4 → Sn(OH)3⁻ + OH", "ωB97M-V": 0.74, "PBE0-D3(BJ)": 0.73, "r²SCAN-D4": 0.72, "B2GP-PLYP-D3(BJ)": 0.72, "CCSD(T)": 0.84}], "agreement": {"margin": 0.05, "all methods": {"on_each_member's_sign": {"agree": 4, "disagree": 0}, "on_each_pair's_order": {"agree": 6, "disagree": 0}}, "PBE0-D3(BJ) against ωB97M-V": {"on_each_member's_sign": {"agree": 4, "disagree": 0}, "on_each_pair's_order": {"agree": 6, "disagree": 0}, "mean_difference": -0.0275, "mean_absolute_difference_as_percent_of_the_mean_size": 6.7, "mean_absolute_difference_in_changes_between_members_as_percent_of_their_mean_size": 4.2}, "r²SCAN-D4 against ωB97M-V": {"on_each_member's_sign": {"agree": 4, "disagree": 0}, "on_each_pair's_order": {"agree": 6, "disagree": 0}, "mean_difference": -0.025, "mean_absolute_difference_as_percent_of_the_mean_size": 6.1, "mean_absolute_difference_in_changes_between_members_as_percent_of_their_mean_size": 2.9}, "B2GP-PLYP-D3(BJ) against ωB97M-V": {"on_each_member's_sign": {"agree": 4, "disagree": 0}, "on_each_pair's_order": {"agree": 6, "disagree": 0}, "mean_difference": -0.0425, "mean_absolute_difference_as_percent_of_the_mean_size": 10.4, "mean_absolute_difference_in_changes_between_members_as_percent_of_their_mean_size": 4.2}, "CCSD(T) against ωB97M-V": {"on_each_member's_sign": {"agree": 4, "disagree": 0}, "on_each_pair's_order": {"agree": 6, "disagree": 0}, "mean_difference": 0.0925, "mean_absolute_difference_as_percent_of_the_mean_size": 22.7, "mean_absolute_difference_in_changes_between_members_as_percent_of_their_mean_size": 1.7}}}]}